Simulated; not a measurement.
{"formula": "Ta12MoO33", "space_group": "C2", "property": "orbital make-up of the electronic states", "method": {"name": "r²SCAN, with Löwdin's projections of the states", "program": "our DFT code", "known_error": "In our tests on 61 crystals, our DFT code and VASP agreed within 0.05 eV on a centre and 1 point on a share nine times in ten, but another choice of orbitals often changes a share by 10 to 60% of itself, and typically moves a centre by 0.1 eV, or by 0.3 for an early metal's d and 0.7 for a metal's p."}, "notes": ["Our DFT code projects the states on free atoms' orbitals, made orthogonal by Löwdin's method, and our own script averages over energy, so counts and shares are approximate.", "A shell's centre is the mean energy of the middle 80% of its filled states, over all its element's atoms, and its marks are the means around their 10% and 90% points. Its count includes its share of the bonds, so a formally empty shell has one too.", "What a shell has below the lowest energy that is counted, as in the 2s bands of N, O and F, is left out, so its count can be short.", "Energies are from the valence-band top, and states are counted down to −12 eV. A shell may have gaps between its marks, so its centre is a mean and needn't be a level. Weight in a distant band can pull a mark far out, and the centre too.", "The shares of the highest filled and the lowest empty state are means over any states that are degenerate with them. Those within 0.3 eV can differ, since a flatter band nearby can outweigh that state.", "The rest of the states lies in shells that aren't named, such as most elements' outer s, or in no orbital, as between the atoms. Most metals' empty p shells aren't projected on, so their neighbours' counts and shares take in part of that weight.", "These states are calculated without spin–orbit coupling, which would split Ta 5d.", "The remaining notes are on the crystal's structure and ground state.", "The gap in r²SCAN is typically 20 to 30% too narrow, by our tests."], "structure": {"cell": {"a": 22.381, "b": 3.821, "c": 17.799, "beta": 123.43}, "sites": [["Ta", "4c", 0.035, 0.0015, 0.2862], ["Ta", "4c", 0.0831, 0, 0.6192], ["Ta", "4c", 0.1305, 0.504, 0.2322], ["Ta", "4c", 0.1337, 0.9953, 0.955], ["Ta", "4c", 0.2016, 0.0007, 0.5263], ["Ta", "4c", 0.2474, 0.4982, 0.1372], ["Mo", "2a", 0, 0.2481, 0], ["O", "2b", 0, -0.0002, 0.5], ["O", "4c", 0.0241, 0.0008, 0.6738], ["O", "4c", 0.0337, 0.5005, 0.0982], ["O", "4c", 0.049, -0.0001, 0.8442], ["O", "4c", 0.0504, 0.5015, 0.2696], ["O", "4c", 0.0719, 0.999, 0.0135], ["O", "4c", 0.0898, 0.5, 0.6311], ["O", "4c", 0.1058, 0.002, 0.2307], ["O", "4c", 0.1225, 0.0011, 0.4029], ["O", "4c", 0.1472, 0.0004, 0.5739], ["O", "4c", 0.1492, 0.4976, 0.9905], ["O", "4c", 0.1751, -0.0009, 0.7498], ["O", "4c", 0.1786, 0.4992, 0.1748], ["O", "4c", 0.1969, -0.0015, 0.9183], ["O", "4c", 0.2074, 0.501, 0.3491], ["O", "4c", 0.2218, 0.5008, 0.5189], ["O", "4c", 0.2233, -0.0019, 0.1013]], "relaxed_in": "r²SCAN", "starting_structure": "a calculated one from the Materials Project"}, "values": {"filled_shells": {"Ta 5d": {"electrons_per_atom": 2.3, "centre_eV": -4.01, "lower_mark_eV": -5.7, "upper_mark_eV": -2.0}, "Mo 4d": {"electrons_per_atom": 3.4, "centre_eV": -4.71, "lower_mark_eV": -5.8, "upper_mark_eV": -2.8}, "O 2p": {"electrons_per_atom": 4.9, "centre_eV": -2.79, "lower_mark_eV": -5.3, "upper_mark_eV": -0.9}}, "shares_within_0.3_eV_of_the_valence_band_top_percent": {"O 2p": 97, "Ta 5d": 2, "the rest": 1}, "shares_within_0.3_eV_of_the_conduction_band_bottom_percent": {"Ta 5d": 72, "Mo 4d": 15, "O 2p": 11, "the rest": 1}, "shares_of_the_highest_filled_state_percent": {"O 2p": 96, "Ta 5d": 3, "the rest": 1}, "shares_of_the_lowest_empty_state_percent": {"Ta 5d": 94, "Mo 4d": 3, "O 2p": 2, "the rest": 1}}, "ground_state": {"method": "r²SCAN", "program": "our DFT code", "energy_above_hull_meV_per_atom": 0, "magnetic_order": "none"}, "run_times": {"this_property": ["Our DFT code, r²SCAN single point with density of states (46 atoms, 7×7×7 k-mesh, 15×15×15 k-mesh for the density of states): 40 min on 16 vCPUs (AMD EPYC)."]}}